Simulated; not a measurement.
{"formula": "Zn3Al2Te6", "space_group": "R3", "property": "effective masses", "method": {"name": "r²SCAN+rVV10 without spin–orbit coupling or phonons, as the bare bands' conductivity masses, averaged over each edge's carriers at 300 K", "program": "The DFT code and BoltzTraP2 26.3.1", "known_error": "Our tests don't cover masses that fail their checks, or that are from a gap under 0.1 eV."}, "notes": ["The remaining notes are on the crystal's structure and ground state.", "The gap in r²SCAN+rVV10 is typically 20 to 30% too narrow, by our tests.", "With spin–orbit coupling a gap in r²SCAN+rVV10 is usually too narrow, so it needn't be nearer the real one than the gap without."], "caution": "Some of these results are doubtful; see the notes after them.", "structure": {"cell": {"a": 7.369, "c": 20.896}, "sites": [["Zn", "9b", 0.0055, 0.3155, 0], ["Al", "3a", 0, 0, 0.1639], ["Al", "3a", 0, 0, 0.4994], ["Te", "3a", 0, 0, 0.2908], ["Te", "3a", 0, 0, 0.6264], ["Te", "3a", 0, 0, 0.9464], ["Te", "9b", 0.0126, 0.3449, 0.4595]], "relaxed_in": "r²SCAN+rVV10", "starting_structure": "a calculated one, made by putting other elements into a structure from the Materials Project or the Crystallography Open Database and relaxing it with the learned potential PET-OMat"}, "values": {"electron_mass_mₑ": null, "hole_mass_mₑ": null}, "ground_state": {"method": "r²SCAN+rVV10", "program": "dft", "energy_above_hull_meV_per_atom": 19, "magnetic_order": "none"}, "notes_on_the_results": {"notes": ["Carrier masses, by BoltzTraP2 on the DFT code's bands in r²SCAN+rVV10 without spin–orbit coupling, whose gap is 2.16 eV. They are averaged over the carriers in all of a band edge's valleys at 300 K, with one relaxation time. Below, k is in the reciprocal axes of the conventional cell. The figures in these notes are only a guide, and aren't given as values.", "Electrons, whose edge lies at a point near k = (0.54, −0.09, 0.09): 0.46 mₑ in the ab plane and 0.44 along c, with a harmonic mean of 0.45. Their band comes within 0.02 eV of that edge at Γ. Their density-of-states mass, with all bands and valleys, is 2.01 mₑ. At the edge's own wavevector, the next band lies 0.32 eV higher. Among the states within 0.1 eV of the edge, that vertical distance falls to about 0.04 eV.", "Holes, whose edge lies at a point near k = (0.06, 0.02, 0): 2.02 mₑ in the ab plane and 0.35 along c, with a harmonic mean of 0.78. Their density-of-states mass, with all bands and valleys, is 1.88 mₑ. At the edge's own wavevector, the next band lies 0.08 eV lower. Among the states within 0.1 eV of the edge, that vertical distance falls to zero.", "The interpolation failed our checks on a uniform k-mesh of 196 points, so these masses are from one of 448, with any finer points near the band edges.", "These masses aren't settled, since they fail our usual checks: an interpolated band edge lies 66 meV from the calculated one."]}, "run_times": {"this_property": ["r²SCAN+rVV10 single point with band energies, 3 runs (11 atoms, 3×3×3 k-mesh): from 10 s (bands at 2 k-points) to 24 s (bands at 35 k-points) on 4 vCPUs (AMD EPYC), summing to 47 s.", "r²SCAN+rVV10 single point with band energies, 15 runs (11 atoms, 3×3×3 k-mesh): from 24 s (bands at 78 k-points) to 2.3 min (bands at 1,492 k-points) on 16 vCPUs (AMD EPYC), summing to 14 min.", "BoltzTraP2, band interpolation and Boltzmann transport (11 atoms, 6 bands, 793 irreducible k-points): 26 s on 4 vCPUs (Intel Xeon).", "BoltzTraP2, band interpolation and Boltzmann transport (11 atoms, 6 bands, 2,134 irreducible k-points): 95 s on 32 vCPUs (Intel Xeon).", "Together these used 4.5 vCPU-hours."]}}